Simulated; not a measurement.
{"formula": "Li2NiTiO4", "space_group": "P2/m", "property": "relaxed structure and formation energy", "method": {"name": "r²SCAN+U (U = 2.4 eV on Ni and 1.4 eV on Ti)", "program": "dft", "known_error": "On oxides and halides with a U in our tests, it missed measured formation enthalpies by 0.03 eV per atom and volumes by 1% on average. Its competing phases and elements may have used any of our builds. Put on one zero, their energies agreed within 0.13 meV per atom in nine of ten, but about one magnetic run in fifty ended in another state."}, "notes": ["A learned potential took the relaxation's first steps, and DFT finished it. No distortion of lower symmetry was looked for, except any that an order of spins or orbitals brings, so the crystal may be unstable against one.", "The hull is built from a list of measured and predicted phases of these elements, in the same method. Most of those were relaxed by a learned potential and then loosely by DFT, which in a few left the potential's cell as it was.", "The energies of the metals with a U, and of O₂, F₂ and Cl₂, each have a shift that is fitted to measured formation enthalpies.", "A label such as Li1 counts that element's sites, in the structure's order.", "The formation energy is relative to bcc Li, Ni's fitted energy, Ti's fitted energy and O₂'s fitted energy.", "The relaxed crystal is itself among the listed phases, one from the Materials Project.", "Its gap is called direct or indirect in the zone of the magnetic cell, which is twice as large as the crystal's primitive cell and folds its bands.", "In our tests on oxides of divalent Mn or Ni, the gap in r²SCAN with a U was mostly too narrow, by up to 1.8 eV.", "r²SCAN+U can choose the wrong magnetic order, or give one to a crystal that really has none."], "structure": {"cell": {"a": 5.062, "b": 2.952, "c": 5.077, "beta": 108.88}, "sites": [["Li", "1a", 0, 0, 0], ["Li", "1e", 0.5, 0.5, 0], ["Ni", "1f", 0, 0.5, 0.5], ["Ti", "1g", 0.5, 0, 0.5], ["O", "2m", 0.2582, 0, 0.7282], ["O", "2n", 0.2739, 0.5, 0.2698]], "relaxed_in": "r²SCAN+U (U = 2.4 eV on Ni and 1.4 eV on Ti)", "before_relaxation": {"source": "a calculated one from the Materials Project", "space_group": "P2/m", "cell": {"a": 5.103, "b": 2.975, "c": 5.129, "beta": 108.82}, "sites": [["Li", "1a", 0, 0, 0], ["Li", "1e", 0.5, 0.5, 0], ["Ni", "1f", 0, 0.5, 0.5], ["Ti", "1g", 0.5, 0, 0.5], ["O", "2m", 0.2584, 0, 0.7279], ["O", "2n", 0.2733, 0.5, 0.2701]]}}, "values": {"formation_energy_eV_per_atom": -2.428, "energy_above_hull_meV_per_atom": 38, "band_gap_eV": 2.15, "gap_is_direct": false, "least_direct_gap_eV": 2.16, "density_g_per_cm3": 4.27, "volume_Å3_per_atom": 8.97, "magnetic_order": "antiferromagnetic", "kind_of_order_is_decided_in_this_method": true, "net_moment_μB_per_formula_unit": 0.0, "dimensions_of_bonding": 3, "is_polar": false, "nearest_neighbours_Å": {"Ti–O": 1.94, "Li–O": 2.05, "Ni–O": 2.06}, "neighbours": {"Li1": "6 O (4 at 2.18 and 2 at 2.19 Å) [LiO₆ octahedron, angles 85 to 95°]", "Li2": "6 O (2 at 2.05 and 4 at 2.12 Å) [LiO₆ octahedron, angles 84 to 96°]", "Ni": "6 O (4 at 2.06 and 2 at 2.08 Å) [NiO₆ octahedron, angles 84 to 96°]", "Ti": "6 O (2 at 1.94 and 4 at 2.00 Å) [TiO₆ octahedron, angles 85 to 95°]", "O1": "1 Ti at 1.94 Å, 2 Ni at 2.06 Å and 3 Li (2 at 2.12 and 1 at 2.19 Å)", "O2": "2 Ti at 2.00 Å, 3 Li (1 at 2.05 and 2 at 2.18 Å) and 1 Ni at 2.08 Å"}, "shortest_distances_of_other_pairs_Å": {"Li–Li": 2.93, "Ni–Ti": 2.93, "Li–Ni": 2.94, "Li–Ti": 2.94, "Ni–Ni": 2.95, "Ti–Ti": 2.95}, "lowest_mixture_of_other_formulas": [{"formula": "Li2TiO3", "space_group": "C2/c", "share_of_atoms": 0.75, "formation_energy_eV_per_atom": -2.877, "structure_is_from": "the Materials Project"}, {"formula": "NiO", "space_group": "Fm-3m", "share_of_atoms": 0.25, "formation_energy_eV_per_atom": -1.234, "structure_is_from": "the Materials Project"}], "energy_above_that_mixture_meV_per_atom": 38}, "notes_on_the_results": {"notes": ["Through its 6 O, Li1 shares edges with 6 Li, 4 Ni and 2 Ti, and corners with 6 Ti. Through its 6 O, Li2 shares edges with 6 Li, 2 Ni and 4 Ti, and corners with 6 Ni. Through its 6 O, Ni shares edges with 6 Li, 2 Ni and 4 Ti, and corners with 6 Li. Through its 6 O, Ti shares edges with 6 Li, 4 Ni and 2 Ti, and corners with 6 Li.", "Another structure of this formula, one from the Materials Project in space group Imma, lies 1 meV per atom above the crystal, which counts as a tie, and has nearly the same volume.", "Occupations of the d shells' natural orbitals, out of 1 for each spin, with U = 2.4 eV on Ni and 1.4 eV on Ti: Ni, majority 1.00 × 3, 0.99 × 2 and minority 1.00, 0.99 × 2, 0.17, 0.16; Ti, 0.31, 0.29, 0.18 × 2, 0.15 in both spins."]}, "run_times": {"relaxation_and_ground_state": ["r²SCAN+U single point, 3 runs (spin-polarised): from 5 s (8 atoms, 120 k-points) to 67 s (16 atoms, 280 k-points) on 4 vCPUs, summing to 1.8 min.", "r²SCAN+U single point (8 atoms, 540 k-points, spin-polarised): 5 s on 16 vCPUs (AMD EPYC).", "r²SCAN+U relaxation (8 atoms, 120 k-points, spin-polarised, 6 steps): 13 s on 4 vCPUs (Intel Xeon 6975P-C).", "r²SCAN+U single point, 13 runs (light settings): from 5 s (8 atoms, 120 k-points) to 12 s (16 atoms, 70 k-points, spin-polarised) on 4 vCPUs (Intel Xeon), summing to 1.9 min.", "r²SCAN+U single point (32 atoms, 32 k-points, spin-polarised, light settings): 10 s on 16 vCPUs (Intel Xeon).", "r²SCAN+U single point with band energies (16 atoms, 280 k-points, bands at 128 k-points, spin-polarised): 44 s on 4 vCPUs (AMD EPYC).", "r²SCAN+U single point with band energies (16 atoms, 280 k-points, bands at 37 k-points, spin-polarised): 7 s on 16 vCPUs (AMD EPYC).", "Together these used 25 vCPU-minutes."]}}